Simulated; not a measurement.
{"formula": "Rb2KNaO2", "space_group": "Ibam", "property": "spin–orbit splittings at the band edges", "method": {"name": "r²SCAN with spin–orbit coupling", "program": "dft", "known_error": "In our tests on 11 semiconductors with no atom heavier than tellurium, r²SCAN's split-off energies were typically 5% under the measured ones (in Carrier and Wei, arXiv:cond-mat/0403409), while its gaps are usually too narrow, and its spin splittings have had only one test against measurement (Sakano et al., arXiv:1205.3005)."}, "notes": ["The bands, and so the gap, were made self-consistent with spin–orbit coupling, with no atom moved.", "The crystal has an inversion, which with time reversal keeps every level twofold, so no band's spins are split.", "The remaining notes are on the crystal's structure and ground state.", "The gap in r²SCAN is typically 20 to 30% too narrow, by our tests."], "structure": {"cell": {"a": 6.292, "b": 12.94, "c": 5.967}, "sites": [["Rb", "8j", 0.2008, 0.3145, 0], ["K", "4a", 0, 0, 0.25], ["Na", "4b", 0.5, 0, 0.25], ["O", "8j", 0.2156, 0.6032, 0]], "relaxed_in": "r²SCAN", "starting_structure": "a calculated one from the Alexandria database"}, "values": {"r²SCAN_gap_without_the_coupling_eV": 2.41, "r²SCAN_gap_with_the_coupling_eV": 2.41, "valence_top_at": "Γ", "conduction_bottom_at": "Γ", "valence_spin_splitting_meV": 0, "valence_spin_splitting_coefficient_α_eV_Å": 0, "conduction_spin_splitting_meV": 0, "conduction_spin_splitting_coefficient_α_eV_Å": 0}, "ground_state": {"method": "r²SCAN", "program": "dft", "energy_above_hull_meV_per_atom": 17, "magnetic_order": "none"}, "notes_on_the_results": {"notes": ["Without the coupling, neither edge is a threefold level that lies clear of the other bands, so no split-off energy is given."]}, "run_times": {"this_property": ["r²SCAN+SOC single point with band energies (12 atoms, 36 k-points, with a search for the band edges over many further k-points): 11 s on 16 vCPUs (Intel Xeon)."]}}